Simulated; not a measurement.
{"formula": "MgWTe3O12", "space_group": "P2", "property": "band gap", "method": {"name": "HSE06, without phonons or spin–orbit coupling, but for the values that name the coupling", "program": "dft", "known_error": "In our tests on 25 oxides of early transition metals to which it gave 2 to 4 eV, HSE06 missed the measured gap, mostly an edge of absorption, by 0.4 eV on average, and was usually too wide."}, "notes": ["HSE06's band edges were sought on its k-mesh, at points where the ground state's bands lie at or near their edges, and where its own levels pointed to a narrower gap. So a place that symmetry doesn't fix is usually taken from those bands, and is only rough.", "The change that spin–orbit coupling makes to the gap is from HSE06 made self-consistent with it.", "Coordinates of k are in the reciprocal axes of the conventional cell."], "caution": "The crystal's structure or ground state is in some doubt; see the notes after the results.", "structure": {"cell": {"a": 5.155, "b": 8.634, "c": 5.193, "beta": 92.36}, "sites": [["Mg", "1a", 0, -0.0049, 0], ["W", "1c", 0.5, 0.6981, 0], ["Te", "1a", 0, 0.3967, 0], ["Te", "1b", 0, 0.2139, 0.5], ["Te", "1d", 0.5, 0.8968, 0.5], ["O", "2e", 0.1889, 0.3797, 0.6889], ["O", "2e", 0.1889, 0.0603, 0.6823], ["O", "2e", 0.2059, 0.2313, 0.1878], ["O", "2e", 0.2538, 0.5462, 0.1042], ["O", "2e", 0.2803, 0.8558, 0.1512], ["O", "2e", 0.3141, 0.731, 0.6826]], "relaxed_in": "r²SCAN", "starting_structure": "a calculated one from the Materials Project"}, "values": {"band_gap_eV": 2.44, "gap_type": "indirect", "valence_top_at": "near k = (0.14, 0.5, 0.23)", "conduction_bottom_at": "Γ", "least_direct_gap_eV": 2.8, "least_direct_gap_at": "near k = (0.06, 0, −0.11)", "band_gap_with_spin_orbit_eV": 2.42, "least_direct_gap_with_spin_orbit_eV": 2.76}, "ground_state": {"method": "r²SCAN", "program": "dft", "energy_above_hull_meV_per_atom": 123, "band_gap_eV": 1.67, "band_gap_with_spin_orbit_eV": 1.65, "magnetic_order": "none"}, "notes_on_the_results": {"notes": ["The remaining notes are on the crystal's structure and ground state.", "Another structure of this formula, one from the Materials Project in space group P2 too but with its atoms arranged differently, lies 11 meV per atom below the crystal."]}, "run_times": {"this_property": ["HSE06 single point with band energies, 2 runs (17 atoms): 20 s (18 k-points, bands at 2 k-points) and 36 s (48 k-points, bands at 7 k-points) on 16 vCPUs (AMD EPYC).", "HSE06+SOC single point with band energies (17 atoms, 18 k-points, bands at 2 k-points): 1.8 min on 16 vCPUs (AMD EPYC).", "Together these used 43 vCPU-minutes."]}}